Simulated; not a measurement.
{"material": "GaAs₀.₄₃₇₅P₀.₃₇₅Sb₀.₁₈₇₅/Ge on GaAs(110)", "family": "junctions between semiconductors of different families", "design": {"substrate": "GaAs", "face": "110", "first": "GaAs0.4375P0.375Sb0.1875", "second": "Ge"}, "junction": "GaAs₀.₄₃₇₅P₀.₃₇₅Sb₀.₁₈₇₅/Ge on GaAs(110)", "substrate": "GaAs", "face": "110", "method": "VASP. Each layer is strained to the substrate's lattice and relaxed in r²SCAN+rVV10. Its band edges are HSE06's, plus the shift that spin–orbit coupling gives the valence edge in r²SCAN. A superlattice of the two, relaxed in r²SCAN, lines them up. An alloy's conduction edge is the centre of its lowest unfolded valley. Its valence edge comes from the centre of its cell's three top levels, split again by the standard three-band formula, with its parents' calculated splitting under this strain and the cell's own strength of spin–orbit coupling.", "check_against_measurements": {"summary": "Against 14 measured junctions between families, the barrier for holes missed by 0.38 eV on average and by up to 0.75. Ten have germanium or its tin alloy as one side, six of them from one laboratory, and all ten steps came out too large in size. Only two join a III–V to a II–VI, and both came out about 0.2 eV too small. The other two, with silicon and copper chloride, came out 0.6 eV too small, and silicon-rich layers were left out of these rules after that was seen. Ten were measured on (001), where the offset depends on the interface's make-up, and all were calculated on (110). Barriers for electrons missed by 0.34 on average, their changes were no better than predicting none, and the gaps weren't scored.", "properties": {"barrier for holes": {"bar": "missed, with values 0.38 eV off on average against a bar of 0.34, though its error in a change is 0.17 where predicting no change has 0.49", "least_change_taken_as_resolved": "0.65 eV"}}, "failed": {"barrier for electrons": "an error in a change of 0.34 eV, against a bar of 0.17 and 0.33 for predicting no change"}}, "limits": "The atoms are at rest and the interfaces abrupt. Each layer is taken as coherent and uniform, whether or not it could be grown so. This method's gaps are mostly too small, by up to about 0.3 eV in cubic III–V compounds, 0.5 in cubic II–VI ones and 0.9 in ZnO, so it can close a narrow gap that is really open. Real interfaces between families mix and dope each other, which is left out. Against the centre of the top levels in cells of 256 atoms, in r²SCAN without spin–orbit coupling, an alloy's valence edge was mostly within 0.04 eV, but up to 0.12 too low in alloys of very unlike anions, whose highest, partly localised level lay up to 0.18 above it. The small cell also mixes the valleys, so the conduction edge can lie 0.3 eV above the cell's lowest level, and is then uncertain by about 0.1.", "definition": "A barrier is the step in energy that a carrier meets in passing from the first layer into the second, as the mean of the superlattice's two interfaces. For electrons it is the second layer's conduction edge less the first's, and for holes the first layer's valence edge less the second's.", "barriers_eV": {"HSE06": {"electrons": -0.211, "holes": -0.49}, "HSE06 with spin–orbit coupling": {"electrons": -0.211, "holes": -0.467}}, "alignment_as_calculated": "of type I, with both carriers in the second layer, though its smaller barrier is near enough to zero for the method's error to change the type", "first_layer": {"material": "GaAs0.4375P0.375Sb0.1875", "cell": "one special quasirandom structure of 32 atoms", "unstrained_a_by_Vegards_law_A": 5.656, "mean_strain_in_plane_percent": -0.09, "strain_along_growth_axis_percent": 0.04, "mean_tensile_stress_in_plane_GPa": -0.1, "mean_bond_lengths_A": {"Ga–As": 2.45, "Ga–P": 2.386, "Ga–Sb": 2.578}, "band_gap_eV": {"HSE06": 1.508, "HSE06 with spin–orbit coupling": 1.389}, "HSE06_valleys_above_conduction_edge_eV": {"Γ": [0.0], "L": [0.14, 0.16, 0.14, 0.14], "Δ": [0.3, 0.3, 0.2], "X": [0.38, 0.37, 0.25]}, "splitting_of_top_two_valence_bands_from_its_parents_under_this_strain_eV": 0.007, "small_cells_own_highest_level_above_the_valence_edge_eV": 0.095, "structure_before_relaxing": {"cell_A": [[7.992, 0.0, 0.0], [0.0, 11.302, 0.0], [0.0, 0.0, 8.003]], "symbols": ["Ga", "As", "Ga", "P", "Ga", "Sb", "Ga", "As", "Ga", "As", "Ga", "P", "Ga", "Sb", "Ga", "P", "Ga", "P", "Ga", "As", "Ga", "P", "Ga", "As", "Ga", "As", "Ga", "P", "Ga", "Sb", "Ga", "As"], "positions_A": [[0.0, 0.0, 1.0], [0.0, 1.413, 3.001], [1.998, 2.826, 3.001], [1.998, 4.238, 1.0], [0.0, 0.0, 5.002], [0.0, 1.413, 7.003], [1.998, 2.826, 7.003], [1.998, 4.238, 5.002], [0.0, 5.651, 1.0], [0.0, 7.064, 3.001], [1.998, 8.476, 3.001], [1.998, 9.889, 1.0], [0.0, 5.651, 5.002], [0.0, 7.064, 7.003], [1.998, 8.476, 7.003], [1.998, 9.889, 5.002], [3.996, 0.0, 1.0], [3.996, 1.413, 3.001], [5.994, 2.826, 3.001], [5.994, 4.238, 1.0], [3.996, 0.0, 5.002], [3.996, 1.413, 7.003], [5.994, 2.826, 7.003], [5.994, 4.238, 5.002], [3.996, 5.651, 1.0], [3.996, 7.064, 3.001], [5.994, 8.476, 3.001], [5.994, 9.889, 1.0], [3.996, 5.651, 5.002], [3.996, 7.064, 7.003], [5.994, 8.476, 7.003], [5.994, 9.889, 5.002]]}, "structure_after_relaxing": {"cell_A": [[7.992, 0.0, 0.0], [0.0, 11.302, 0.0], [0.0, 0.0, 8.002]], "symbols": ["Ga", "As", "Ga", "P", "Ga", "Sb", "Ga", "As", "Ga", "As", "Ga", "P", "Ga", "Sb", "Ga", "P", "Ga", "P", "Ga", "As", "Ga", "P", "Ga", "As", "Ga", "As", "Ga", "P", "Ga", "Sb", "Ga", "As"], "positions_A": [[-0.0, -0.119, 1.1], [0.014, 1.393, 2.983], [2.051, 2.764, 2.955], [2.032, 4.181, 1.051], [0.055, -0.074, 4.897], [0.009, 1.391, 7.014], [2.125, 2.878, 7.058], [2.028, 4.185, 4.961], [0.059, 5.528, 1.085], [0.018, 7.079, 2.983], [2.023, 8.537, 2.995], [2.025, 9.94, 1.045], [0.0, 5.577, 4.913], [0.018, 7.089, 7.016], [2.007, 8.724, 7.0], [2.031, 9.941, 4.951], [3.991, 0.028, 1.025], [3.981, 1.386, 2.988], [5.94, 2.717, 2.996], [5.965, 4.188, 1.044], [3.946, 0.074, 4.982], [3.975, 1.392, 7.018], [5.854, 2.833, 7.002], [5.961, 4.185, 4.953], [3.942, 5.569, 1.102], [3.982, 7.086, 2.981], [5.975, 8.488, 2.951], [5.965, 9.942, 1.055], [3.994, 5.622, 4.895], [3.981, 7.089, 7.016], [5.989, 8.676, 7.062], [5.966, 9.938, 4.957]]}}, "second_layer": {"material": "Ge", "cell": "four atoms", "unstrained_a_by_Vegards_law_A": 5.65, "mean_strain_in_plane_percent": 0.02, "strain_along_growth_axis_percent": 0.04, "mean_tensile_stress_in_plane_GPa": -0.0, "mean_bond_lengths_A": {"Ge–Ge": 2.447}, "band_gap_eV": {"HSE06": 0.806, "HSE06 with spin–orbit coupling": 0.711}, "HSE06_valleys_above_conduction_edge_eV": {"L": [0.0, 0.0, -0.0, -0.0], "Γ": [0.08], "Δ": [0.24, 0.24, 0.24], "X": [0.44, 0.44, 0.44]}, "r2SCAN_splitting_of_top_two_valence_bands_eV": 0.002, "structure_before_relaxing": {"cell_A": [[3.996, 0.0, 0.0], [0.0, 5.651, 0.0], [0.0, 0.0, 3.995]], "symbols": ["Ge", "Ge", "Ge", "Ge"], "positions_A": [[0.0, 0.0, 0.999], [0.0, 1.413, 2.996], [1.998, 2.826, 2.996], [1.998, 4.238, 0.999]]}, "structure_after_relaxing": {"cell_A": [[3.996, 0.0, 0.0], [0.0, 5.651, 0.0], [0.0, 0.0, 3.997]], "symbols": ["Ge", "Ge", "Ge", "Ge"], "positions_A": [[0.0, 0.0, 0.999], [-0.0, 1.413, 2.998], [1.998, 2.826, 2.998], [1.998, 4.238, 0.999]]}}, "superlattice_before_relaxing": {"cell_A": [[7.992, 0.0, 0.0], [0.0, 11.302, 0.0], [0.0, 0.0, 31.992]], "symbols": ["Ga", "As", "Ga", "P", "Ga", "Sb", "Ga", "As", "Ga", "As", "Ga", "P", "Ga", "Sb", "Ga", "P", "Ga", "P", "Ga", "As", "Ga", "P", "Ga", "As", "Ga", "As", "Ga", "P", "Ga", "Sb", "Ga", "As", "Ga", "As", "Ga", "P", "Ga", "Sb", "Ga", "As", "Ga", "As", "Ga", "P", "Ga", "Sb", "Ga", "P", "Ga", "P", "Ga", "As", "Ga", "P", "Ga", "As", "Ga", "As", "Ga", "P", "Ga", "Sb", "Ga", "As", "Ge", "Ge", "Ge", "Ge", "Ge", "Ge", "Ge", "Ge", "Ge", "Ge", "Ge", "Ge", "Ge", "Ge", "Ge", "Ge", "Ge", "Ge", "Ge", "Ge", "Ge", "Ge", "Ge", "Ge", "Ge", "Ge", "Ge", "Ge", "Ge", "Ge", "Ge", "Ge", "Ge", "Ge", "Ge", "Ge", "Ge", "Ge", "Ge", "Ge", "Ge", "Ge", "Ge", "Ge", "Ge", "Ge", "Ge", "Ge", "Ge", "Ge", "Ge", "Ge", "Ge", "Ge", "Ge", "Ge", "Ge", "Ge", "Ge", "Ge", "Ge", "Ge", "Ge", "Ge"], "positions_A": [[7.992, 11.183, 1.1], [0.014, 1.393, 2.983], [2.051, 2.764, 2.955], [2.032, 4.181, 1.051], [0.055, 11.228, 4.897], [0.009, 1.391, 7.014], [2.125, 2.878, 7.058], [2.028, 4.185, 4.961], [0.059, 5.528, 1.085], [0.018, 7.079, 2.983], [2.023, 8.537, 2.995], [2.025, 9.94, 1.045], [0.0, 5.577, 4.913], [0.018, 7.089, 7.016], [2.007, 8.724, 7.0], [2.031, 9.941, 4.951], [3.991, 0.028, 1.025], [3.981, 1.386, 2.988], [5.94, 2.717, 2.996], [5.965, 4.188, 1.044], [3.946, 0.074, 4.982], [3.975, 1.392, 7.018], [5.854, 2.833, 7.002], [5.961, 4.185, 4.953], [3.942, 5.569, 1.102], [3.982, 7.086, 2.981], [5.975, 8.488, 2.951], [5.965, 9.942, 1.055], [3.994, 5.622, 4.895], [3.981, 7.089, 7.016], [5.989, 8.676, 7.062], [5.966, 9.938, 4.957], [7.992, 11.183, 9.102], [0.014, 1.393, 10.986], [2.051, 2.764, 10.957], [2.032, 4.181, 9.054], [0.055, 11.228, 12.9], [0.009, 1.391, 15.017], [2.125, 2.878, 15.061], [2.028, 4.185, 12.963], [0.059, 5.528, 9.087], [0.018, 7.079, 10.985], [2.023, 8.537, 10.998], [2.025, 9.94, 9.047], [0.0, 5.577, 12.915], [0.018, 7.089, 15.018], [2.007, 8.724, 15.002], [2.031, 9.941, 12.954], [3.991, 0.028, 9.028], [3.981, 1.386, 10.991], [5.94, 2.717, 10.998], [5.965, 4.188, 9.046], [3.946, 0.074, 12.984], [3.975, 1.392, 15.021], [5.854, 2.833, 15.005], [5.961, 4.185, 12.955], [3.942, 5.569, 9.105], [3.982, 7.086, 10.983], [5.975, 8.488, 10.954], [5.965, 9.942, 9.058], [3.994, 5.622, 12.898], [3.981, 7.089, 15.019], [5.989, 8.676, 15.064], [5.966, 9.938, 12.959], [0.0, 0.0, 17.004], [0.0, 1.413, 19.002], [1.998, 2.826, 19.002], [1.998, 4.238, 17.004], [0.0, 0.0, 21.001], [0.0, 1.413, 22.999], [1.998, 2.826, 22.999], [1.998, 4.238, 21.001], [0.0, 0.0, 24.998], [0.0, 1.413, 26.996], [1.998, 2.826, 26.996], [1.998, 4.238, 24.998], [0.0, 0.0, 28.994], [0.0, 1.413, 30.993], [1.998, 2.826, 30.993], [1.998, 4.238, 28.994], [0.0, 5.651, 17.004], [0.0, 7.064, 19.002], [1.998, 8.477, 19.002], [1.998, 9.889, 17.004], [0.0, 5.651, 21.001], [0.0, 7.064, 22.999], [1.998, 8.477, 22.999], [1.998, 9.889, 21.001], [0.0, 5.651, 24.998], [0.0, 7.064, 26.996], [1.998, 8.477, 26.996], [1.998, 9.889, 24.998], [0.0, 5.651, 28.994], [0.0, 7.064, 30.993], [1.998, 8.477, 30.993], [1.998, 9.889, 28.994], [3.996, 0.0, 17.004], [3.996, 1.413, 19.002], [5.994, 2.826, 19.002], [5.994, 4.238, 17.004], [3.996, 0.0, 21.001], [3.996, 1.413, 22.999], [5.994, 2.826, 22.999], [5.994, 4.238, 21.001], [3.996, 0.0, 24.998], [3.996, 1.413, 26.996], [5.994, 2.826, 26.996], [5.994, 4.238, 24.998], [3.996, 0.0, 28.994], [3.996, 1.413, 30.993], [5.994, 2.826, 30.993], [5.994, 4.238, 28.994], [3.996, 5.651, 17.004], [3.996, 7.064, 19.002], [5.994, 8.477, 19.002], [5.994, 9.889, 17.004], [3.996, 5.651, 21.001], [3.996, 7.064, 22.999], [5.994, 8.477, 22.999], [5.994, 9.889, 21.001], [3.996, 5.651, 24.998], [3.996, 7.064, 26.996], [5.994, 8.477, 26.996], [5.994, 9.889, 24.998], [3.996, 5.651, 28.994], [3.996, 7.064, 30.993], [5.994, 8.477, 30.993], [5.994, 9.889, 28.994]]}, "superlattice_after_relaxing": {"cell_A": [[7.992, 0.0, 0.0], [0.0, 11.302, 0.0], [0.0, 0.0, 31.992]], "symbols": ["Ga", "As", "Ga", "P", "Ga", "Sb", "Ga", "As", "Ga", "As", "Ga", "P", "Ga", "Sb", "Ga", "P", "Ga", "P", "Ga", "As", "Ga", "P", "Ga", "As", "Ga", "As", "Ga", "P", "Ga", "Sb", "Ga", "As", "Ga", "As", "Ga", "P", "Ga", "Sb", "Ga", "As", "Ga", "As", "Ga", "P", "Ga", "Sb", "Ga", "P", "Ga", "P", "Ga", "As", "Ga", "P", "Ga", "As", "Ga", "As", "Ga", "P", "Ga", "Sb", "Ga", "As", "Ge", "Ge", "Ge", "Ge", "Ge", "Ge", "Ge", "Ge", "Ge", "Ge", "Ge", "Ge", "Ge", "Ge", "Ge", "Ge", "Ge", "Ge", "Ge", "Ge", "Ge", "Ge", "Ge", "Ge", "Ge", "Ge", "Ge", "Ge", "Ge", "Ge", "Ge", "Ge", "Ge", "Ge", "Ge", "Ge", "Ge", "Ge", "Ge", "Ge", "Ge", "Ge", "Ge", "Ge", "Ge", "Ge", "Ge", "Ge", "Ge", "Ge", "Ge", "Ge", "Ge", "Ge", "Ge", "Ge", "Ge", "Ge", "Ge", "Ge", "Ge", "Ge", "Ge", "Ge"], "positions_A": [[7.992, 11.175, 0.939], [0.015, 1.304, 2.907], [2.048, 2.691, 2.907], [2.005, 4.164, 1.024], [0.054, 11.159, 4.844], [0.005, 1.318, 6.969], [2.123, 2.801, 7.014], [2.031, 4.105, 4.916], [0.058, 5.568, 0.978], [0.019, 7.0, 2.964], [2.011, 8.454, 2.992], [2.002, 9.842, 1.041], [0.0, 5.487, 4.873], [0.016, 7.01, 6.971], [2.005, 8.645, 6.955], [2.033, 9.875, 4.923], [3.995, -0.09, 1.035], [3.978, 1.298, 2.977], [5.942, 2.637, 2.956], [5.989, 4.179, 1.041], [3.945, 0.01, 4.97], [3.974, 1.322, 6.995], [5.851, 2.759, 6.965], [5.958, 4.104, 4.912], [3.941, 5.567, 0.941], [3.98, 7.004, 2.911], [5.986, 8.401, 2.932], [5.99, 9.838, 1.029], [3.994, 5.546, 4.835], [3.982, 7.011, 6.966], [5.989, 8.6, 7.012], [5.963, 9.871, 4.917], [7.992, 11.11, 9.064], [0.014, 1.317, 10.956], [2.052, 2.686, 10.889], [2.032, 4.11, 8.999], [0.052, 11.148, 12.877], [0.003, 1.378, 14.979], [2.141, 2.849, 15.005], [2.029, 4.1, 12.885], [0.059, 5.456, 9.046], [0.018, 7.001, 10.949], [2.02, 8.462, 10.929], [2.023, 9.864, 8.991], [-0.0, 5.476, 12.868], [0.01, 7.041, 14.94], [2.0, 8.68, 14.915], [2.031, 9.865, 12.868], [3.991, -0.052, 8.984], [3.98, 1.31, 10.94], [5.939, 2.639, 10.944], [5.965, 4.117, 9.002], [3.95, -0.01, 12.924], [3.985, 1.361, 14.935], [5.843, 2.835, 15.002], [5.961, 4.099, 12.899], [3.942, 5.498, 9.068], [3.981, 7.012, 10.956], [5.976, 8.409, 10.882], [5.965, 9.865, 8.999], [3.995, 5.527, 12.868], [3.987, 7.046, 14.976], [5.994, 8.643, 14.979], [5.966, 9.861, 12.869], [0.001, 0.009, 17.184], [-0.001, 1.506, 19.095], [1.998, 2.905, 19.062], [2.03, 4.236, 17.02], [0.0, 0.073, 21.064], [0.001, 1.49, 23.05], [1.997, 2.905, 23.048], [1.994, 4.327, 21.053], [0.001, 0.08, 25.04], [-0.001, 1.492, 27.027], [1.998, 2.904, 27.064], [2.0, 4.313, 25.056], [0.004, 0.085, 29.014], [0.006, 1.414, 31.047], [1.999, 2.852, 31.046], [1.997, 4.323, 29.068], [0.003, 5.605, 17.115], [-0.002, 7.146, 19.022], [2.008, 8.562, 19.001], [2.014, 9.968, 16.981], [0.0, 5.75, 21.041], [0.001, 7.149, 23.045], [1.999, 8.56, 23.044], [1.993, 9.956, 21.025], [0.0, 5.726, 25.035], [-0.001, 7.138, 27.03], [2.0, 8.55, 27.056], [2.0, 9.971, 25.051], [0.001, 5.746, 29.036], [0.01, 7.091, 31.074], [2.002, 8.525, 31.057], [1.997, 9.97, 29.061], [3.992, 0.115, 16.99], [3.997, 1.509, 19.019], [5.993, 2.91, 19.056], [5.961, 4.236, 17.009], [3.996, 0.062, 21.005], [3.995, 1.487, 23.012], [5.995, 2.904, 23.041], [5.997, 4.327, 21.048], [3.996, 0.086, 25.029], [3.998, 1.49, 27.037], [5.995, 2.907, 27.049], [5.992, 4.313, 25.044], [3.994, 0.082, 29.043], [3.992, 1.417, 31.091], [5.996, 2.821, 31.0], [5.996, 4.32, 29.052], [3.994, 5.659, 17.184], [3.997, 7.155, 19.091], [5.982, 8.566, 19.019], [5.974, 9.971, 17.006], [3.995, 5.732, 21.07], [3.995, 7.146, 23.056], [5.992, 8.558, 23.053], [5.999, 9.957, 21.04], [3.996, 5.728, 25.04], [3.998, 7.138, 27.029], [5.993, 8.555, 27.061], [5.993, 9.972, 25.056], [3.996, 5.74, 29.025], [3.988, 7.091, 31.05], [5.991, 8.509, 31.062], [5.996, 9.968, 29.071]]}, "run_times": ["r²SCAN+rVV10 relaxation of a strained layer in VASP, 2 runs (4 to 32 atoms): 121 to 768 s each on 16 vCPUs (AMD EPYC).", "r²SCAN and HSE06 levels of a strained layer in VASP, 2 runs (4 to 32 atoms): 413 to 2,171 s each on 16 vCPUs (AMD EPYC).", "r²SCAN levels of a strained layer, without and with spin–orbit coupling, in VASP, 2 runs (4 to 32 atoms): 45 to 493 s each on 16 vCPUs (AMD EPYC).", "r²SCAN relaxation of the superlattice in VASP (128 atoms): 2,649 s on 60 vCPUs (AMD EPYC)."]}